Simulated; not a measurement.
{"formula": "Ba(NH3)2(BH4)2", "space_group": "Pnc2", "property": "second-order optical susceptibility", "method": {"name": "r²SCAN perturbation theory to third order, for the electrons at low frequency with the ions held, on the structure from r²SCAN+rVV10", "program": "The DFT code, with our own scripts for the figures over directions", "known_error": "In our tests on 17 crystals with gaps over 1.5 eV in r²SCAN, a main entry was typically 15% from the one measured with infrared light and at worst 3 times it, in NaNO₂, and small entries were far rougher."}, "notes": ["The response has local fields but no excitons, and keeps r²SCAN's own gap, which is about 5.9 eV on its k-mesh, though a mesh can miss the band edges.", "d is half of χ⁽²⁾, in Voigt's notation with x, y and z along a, b and c. Symmetry, and Kleinman's at low frequency, gives the entries that aren't listed, and all change sign in the inverted crystal.", "A powder's d is Kurtz and Perry's root mean square over orientations, which ignores phase matching. The largest d is a size, without its sign.", "Miller's ratio is the powder's d over the cube of the mean linear susceptibility.", "The groups that contain hydrogen are held in one orientation here. In a real crystal such groups often turn or are disordered, which can average their share of the effect away.", "A direction in square brackets is a lattice vector's.", "The remaining notes are on the crystal's structure and ground state.", "The gap in r²SCAN+rVV10 is typically 20 to 30% too narrow, by our tests."], "caution": "Some of these results are doubtful; see the notes after them.", "structure": {"cell": {"a": 6.652, "b": 6.598, "c": 8.256}, "sites": [["Ba", "2a", 0, 0, 0.0142], ["B", "4c", 0.2265, 0.2538, 0.2597], ["N", "4c", 0.3136, 0.6999, 0.0123], ["H", "4c", 0.1187, 0.1458, 0.6699], ["H", "4c", 0.1164, 0.1536, 0.3486], ["H", "4c", 0.2667, 0.5661, 0.964], ["H", "4c", 0.333, 0.1393, 0.1818], ["H", "4c", 0.3293, 0.1305, 0.8404], ["H", "4c", 0.3646, 0.6649, 0.125], ["H", "4c", 0.4387, 0.7596, 0.449]], "relaxed_in": "r²SCAN+rVV10", "starting_structure": "a measured one from the Crystallography Open Database"}, "values": {"powder_d_pm_per_V": 0.13, "largest_d_with_pump_and_harmonic_polarised_alike_pm_per_V": 0.19, "light_polarised_for_that_d": "along [101]", "d_pm_per_V": {"d33": -0.17, "d31": -0.12, "d32": -0.06}, "refractive_indices_for_light_polarised": {"along a": 1.573, "along b": 1.582, "along c": 1.581}, "miller_ratio_pm_per_V": 0.04}, "ground_state": {"method": "r²SCAN+rVV10", "program": "dft", "energy_above_hull_meV_per_atom": 2, "magnetic_order": "none"}, "notes_on_the_results": {"notes": ["A polar vibration, at 13i cm⁻¹, is too near zero to tell whether the crystal would distort.", "The remaining notes are on the crystal's structure and ground state.", "Its volume ends 9% smaller than in the measured structure from which it began. The calculation leaves out thermal and zero-point expansion."]}, "run_times": {"this_property": ["r²SCAN DFPT Raman tensors and χ⁽²⁾ with their ground state (38 atoms, 18 k-points, 3×3×3 k-mesh for the density and further k-points of its own for the field's response): 50 s on 16 vCPUs (AMD EPYC)."]}}